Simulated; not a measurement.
{"formula": "Ir3AuBi8", "space_group": "R-3", "property": "plasma frequency and Fermi velocity", "method": {"name": "r²SCAN+rVV10", "program": "The DFT code and BoltzTraP2 26.3.1", "known_error": "In our tests on 28 metals, its plasma frequencies missed the measured ones by 13% in the median and were mostly too high, most of all in the magnets Fe and FeSn, at 1.7 and 2.6 times the measured."}, "notes": ["BoltzTraP2 interpolated the bands from 2682 irreducible k-points. The sums over the Fermi surface are at 300 K, without spin–orbit coupling. The plasma frequency is Drude's, unscreened. All electrons are taken to have one mean free path λ, which isn't calculated. Correlations that make electrons heavier are left out."], "values": {"plasma_frequency_eV": 2.86, "rms_fermi_velocity_1e5_m_per_s": 3.56, "resistivity_times_mean_free_path_1e-16_ohm_m2": 24.6, "lowest_plasma_frequency_eV": 2.77, "highest_plasma_frequency_eV": 3.04, "resistivity_times_mean_free_path_along_best_axis_1e-16_ohm_m2": 23.4, "resistivity_times_mean_free_path_along_worst_axis_1e-16_ohm_m2": 25.3}, "structure": {"cell": {"a": 9.615, "c": 11.393}, "sites": [["Ir", "9d", 0.5, 0, 0.5], ["Au", "3b", 0, 0, 0.5], ["Bi", "6c", 0, 0, 0.1318], ["Bi", "18f", 0.005, 0.2665, 0.6266]], "relaxed_in": "r²SCAN+rVV10", "starting_structure": "a calculated one, made by putting other elements into a structure from the Materials Project or the Crystallography Open Database and relaxing it with the learned potential PET-OMat"}, "ground_state": {"method": "r²SCAN+rVV10", "program": "dft", "energy_above_hull_meV_per_atom": 58, "magnetic_order": "none"}, "notes_on_the_results": {"notes": ["The plasma frequency is 2.77 eV in the ab plane and 3.04 along c, with a root mean square of 2.86. On their own k-mesh, these sums have 0.63 states per eV and atom at the Fermi level.", "The resistivity times λ is 25.3 × 10⁻¹⁶ Ω m² in the ab plane and 23.4 along c, with a harmonic mean of 24.6."]}, "run_times": {"this_property": ["r²SCAN+rVV10 single point with band energies, 11 runs (12 atoms, 160 k-points): from 11 s (bands at 46 k-points) to 56 s (bands at 894 k-points) on 16 vCPUs (AMD EPYC), summing to 7.0 min.", "BoltzTraP2, band interpolation and Boltzmann transport, 5 runs (12 atoms, 8 bands): from 2 s (46 irreducible k-points) to 33 s (2,682 irreducible k-points) on 4 vCPUs (Intel Xeon), summing to 46 s.", "Together these used 1.9 vCPU-hours."]}}